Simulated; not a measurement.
{"formula": "La2RhIr3Si4", "space_group": "P-4m2", "property": "relaxed structure and formation energy", "method": {"name": "r²SCAN", "program": "dft", "known_error": "On alloys and other crystals with few anions or none in our tests, it missed measured formation enthalpies by 0.05 eV per atom and volumes by 1.5% on average. Its competing phases and elements may have used any of our builds. Put on one zero, their energies agreed within 0.13 meV per atom in nine of ten, but about one magnetic run in fifty ended in another state."}, "notes": ["A learned potential took the relaxation's first steps, and DFT finished it. No distortion of lower symmetry was looked for, except any that an order of spins or orbitals brings, so the crystal may be unstable against one.", "The values with spin–orbit coupling rest on a further run, with no atom moved. All the others leave it out.", "The hull is built from a list of measured and predicted phases of these elements, in the same method. Most of those were relaxed by a learned potential and then loosely by DFT, which in a few left the potential's cell as it was.", "In our tests the cohesive energies of 22 transition metals missed by 0.4 eV per atom on average, and a compound carries its elements' errors in proportion.", "The states at the Fermi level are averaged over about 0.1 eV.", "A label such as Ir1 counts that element's sites, in the structure's order.", "The formation energy is relative to double hcp La, fcc Rh, fcc Ir and diamond Si."], "structure": {"cell": {"a": 4.209, "c": 9.936}, "sites": [["La", "2g", 0, 0.5, 0.2562], ["Rh", "1a", 0, 0, 0], ["Ir", "1b", 0.5, 0.5, 0], ["Ir", "2g", 0, 0.5, 0.6264], ["Si", "1c", 0.5, 0.5, 0.5], ["Si", "1d", 0, 0, 0.5], ["Si", "2g", 0, 0.5, 0.8734]], "relaxed_in": "r²SCAN", "before_relaxation": {"source": "a calculated one from the Alexandria database", "space_group": "P-4m2", "cell": {"a": 4.231, "c": 9.957}, "sites": [["La", "2g", 0, 0.5, 0.2565], ["Rh", "1a", 0, 0, 0], ["Ir", "1b", 0.5, 0.5, 0], ["Ir", "2g", 0, 0.5, 0.6258], ["Si", "1c", 0.5, 0.5, 0.5], ["Si", "1d", 0, 0, 0.5], ["Si", "2g", 0, 0.5, 0.8724]]}}, "values": {"formation_energy_eV_per_atom": -1.108, "energy_above_hull_meV_per_atom": 21, "cohesive_energy_eV_per_atom": 6.44, "band_gap_eV": 0.0, "states_at_fermi_level_per_eV_per_atom": 0.54, "unenhanced_sommerfeld_coefficient_mJ_per_K2_per_mol_of_atoms": 1.28, "density_g_per_cm3": 10.09, "volume_Å3_per_atom": 17.6, "magnetic_order": "none", "formation_energy_with_spin_orbit_eV_per_atom": -1.105, "band_gap_with_spin_orbit_eV": 0.0, "states_at_fermi_level_with_spin_orbit_per_eV_per_atom": 0.48, "dimensions_of_bonding": 3, "is_polar": false, "nearest_neighbours_Å": {"Ir–Si": 2.45, "Rh–Si": 2.45, "La–Ir": 3.2}, "neighbours": {"La": "6 Ir (4 at 3.20 and 2 at 3.30 Å), 8 Si (4 at 3.21 and 4 at 3.24 Å) and 2 Rh at 3.30 Å [1 more Si at 3.80 Å]", "Rh": "4 Si at 2.45 Å, 4 Ir at 2.98 Å and 4 La at 3.30 Å", "Ir1": "4 Si at 2.45 Å, 4 Rh at 2.98 Å and 4 La at 3.30 Å", "Ir2": "5 Si at 2.45 Å and 4 La at 3.20 Å", "Si1 and Si2": "4 Ir at 2.45 Å, 4 Si at 2.98 Å and 4 La at 3.21 Å", "Si3": "2 Rh at 2.45 Å, 3 Ir at 2.45 Å and 4 La at 3.24 Å [1 more La at 3.80 Å]"}, "shortest_distances_of_other_pairs_Å": {"Ir–Ir": 3.89}, "lowest_mixture_of_other_formulas": [{"formula": "LaIr2Si2", "space_group": "I4/mmm", "share_of_atoms": 0.5, "formation_energy_eV_per_atom": -1.125, "structure_is_from": "the Materials Project"}, {"formula": "LaRhIrSi2", "space_group": "I-4m2", "share_of_atoms": 0.5, "formation_energy_eV_per_atom": -1.133, "structure_is_by_analogy": true}], "energy_above_that_mixture_meV_per_atom": 21}, "notes_on_the_results": {"notes": ["Another structure of this formula, one built by analogy with a form of Nd₂Ru₃RhSi₄, in space group P-4m2 too but with its atoms arranged differently, lies 21 meV per atom below the crystal. That structure has a formation energy of −1.129 eV per atom and 17.7 Å³ per atom, and is listed with 10 atoms in its primitive cell. On its own mesh of k-points, that structure's gap is zero in r²SCAN.", "No lower state came from starting with parallel or opposed spins."]}, "run_times": {"relaxation_and_ground_state": ["The learned potential PET-MAD, first guess at the structure, which DFT may not use (10 atoms): 9 s on 4 vCPUs (AMD EPYC).", "r²SCAN single point, 10 runs: from 11 s (10 atoms, 196 k-points, light settings) to 47 s (20 atoms, 98 k-points, spin-polarised, light settings) on 4 vCPUs (AMD EPYC), summing to 4.0 min.", "r²SCAN single point, 2 runs (20 atoms, 108 k-points, spin-polarised, light settings): 18 to 23 s each on 16 vCPUs (AMD EPYC).", "r²SCAN relaxation, 2 runs (10 atoms): 12 s (256 k-points, 6 steps) and 14 s (486 k-points, 5 steps) on 16 vCPUs (AMD EPYC).", "r²SCAN single point with band energies (10 atoms, 256 k-points, bands at 126 k-points): 13 s on 16 vCPUs (AMD EPYC).", "r²SCAN single point with density of states (10 atoms, 147 k-points, 1,176-point k-mesh for the density of states): 20 s on 4 vCPUs (AMD EPYC).", "r²SCAN+SOC single point with density of states (10 atoms, 147 k-points, 1,176-point k-mesh for the density of states): 29 s on 16 vCPUs (AMD EPYC).", "Together these used 47 vCPU-minutes."]}}